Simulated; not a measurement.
{"formula": "MnGa2TeSe3", "space_group": "P1", "property": "surface energy and band edges", "of": {"face": "(0 0 1)", "terminations": ["half a plane of Ga, with 2 Se at 1.25 Å beneath it as cut", "half a plane of Ga, with Te at 1.26 Å beneath it as cut"]}, "method": {"name": "r²SCAN+rVV10 on a slab, with HSE06 for the band edges that are marked so", "program": "dft", "known_error": "We haven't tested such a face's values against measurement."}, "notes": ["The slab was started in the crystal's magnetic order, and no other was tried at the face.", "The moments are sizes, for each element's outermost atoms, however deep those lie. Each is within a sphere whose radius is about 0.4 of its atom's shortest bond, so a change in that bond at the face changes the value by that alone.", "The cut leaves half of one plane on each side, and a face that ends in a whole plane can have very different values.", "The cut breaks 4.5 Ga–Se (2.42 to 2.43 Å) and 1.5 Ga–Te (2.60 Å) bonds per nm², for the two new faces together.", "The slab's two sides differ, so its energy and stress are their means, and any pair of numbers is in the order of the terminations.", "The slab's atoms weren't shaken in DFT, so any distortion that orders the orbitals at the face may have been missed. In our tests with a U on six faces whose ions have a choice of orbitals, shaking lowered two surface energies, by 12 and 23%.", "The slab is bare and stoichiometric. A learned potential (PET-OMat) chose its cut and starting positions, from which r²SCAN+rVV10 relaxed it, with its middle held. A reconstruction may have been missed.", "The values leave out spin–orbit coupling.", "The remaining notes are on the crystal's structure and ground state.", "Without a U, the gap in r²SCAN+rVV10 of a compound with moments on an open d shell can be several times too narrow.", "r²SCAN+rVV10 can choose the wrong magnetic order, or give one to a crystal that really has none."], "caution": "Some of these results are doubtful; see the notes after them.", "values": {"mean_surface_energy_J_per_m2": 0.78, "ionisation_energy_eV": null, "electron_affinity_eV": null, "mean_tensile_surface_stress_averaged_over_directions_N_per_m": 0.7, "outer_atoms_move_out_from_slab_middle_A": [{"Ga": -1.79}, {"Ga": 0.18}], "moment_within_spheres_of_topmost_atoms_μB": [{"Mn": 4.22}, {"Mn": 4.26}], "their_moment_within_spheres_in_the_crystal_μB": [{"Mn": 4.27}, {"Mn": 4.27}]}, "structure": {"cell": {"a": 5.723, "b": 5.824, "c": 6.787, "alpha": 113.96, "beta": 114.34, "gamma": 90.85}, "sites": [["Mn", "1a", 0, 0, 0], ["Ga", "1a", 0.5281, 0.4875, 0.012], ["Ga", "1a", 0.7842, 0.2587, 0.5209], ["Te", "1a", 0.3974, 0.8602, 0.2925], ["Se", "1a", 0.156, 0.1219, 0.7491], ["Se", "1a", 0.626, 0.6048, 0.7459], ["Se", "1a", 0.9085, 0.3944, 0.2776]], "relaxed_in": "r²SCAN+rVV10", "starting_structure": "a calculated one from the Open Quantum Materials Database", "slab": {"atoms": 42, "thickness_A": 16.5, "surface_cell": {"a": 5.82, "b": 11.45, "gamma": 89.1}}}, "ground_state": {"method": "r²SCAN+rVV10", "program": "dft", "energy_above_hull_meV_per_atom": 15, "magnetic_order": "antiferromagnetic"}, "notes_on_the_results": {"notes": ["Once relaxed, the slab seems to have an electric field inside, which tilts its levels from one face to the other. So its levels are unreliable, and aren't given as values.", "Relaxing forms new Te–Se bonds of 2.64 Å.", "It moves Ga atoms by up to 1.8 Å, so the values are of a face that has rearranged, and may no longer end as it was cut."]}, "run_times": {"this_property": ["The learned potential PET-OMat, first guess at the structure, which DFT may not use (14 atoms): 13 s on 4 vCPUs (AMD EPYC).", "The learned potential PET-OMat, screening and relaxations of candidate slabs, 6 runs (at most 96 atoms): from 70 s (1 face) to 4.6 min (14 faces) on 16 vCPUs (AMD EPYC), summing to 13 min.", "r²SCAN+rVV10 single point, 35 runs (spin-polarised): from 14 s (14 atoms, 30 k-points) to 10 min (70 atoms, 40 k-points, cell with vacuum) on 16 vCPUs (AMD EPYC), summing to 1.8 h.", "r²SCAN+rVV10 relaxation in a fixed cell, 2 runs (spin-polarised, cell with vacuum, 10 steps): 74 s (28 atoms, 6 k-points) and 2.7 min (42 atoms, 8 k-points) on 16 vCPUs (AMD EPYC).", "r²SCAN+rVV10 single point with band energies, 2 runs (spin-polarised): 12 s (14 atoms, 24 k-points, bands at 1 k-point) and 3.6 min (42 atoms, 15 k-points, bands at 22 k-points, cell with vacuum) on 16 vCPUs (AMD EPYC).", "HSE06 single point with band energies (14 atoms, 24 k-points, bands at 5 k-points, spin-polarised): 89 s on 16 vCPUs (AMD EPYC).", "HSE06 single point (28 atoms, 6 k-points, spin-polarised, cell with vacuum): 3.8 min on 16 vCPUs (AMD EPYC).", "Together these used 36 vCPU-hours.", "These runs were for 10 cuts of its faces together."]}}